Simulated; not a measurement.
{"formula": "Ba2CrH6", "space_group": "Fm-3m", "property": "Bader charges", "method": {"name": "r²SCAN, with Bader's analysis of the density", "program": "our DFT code", "known_error": "In our tests on over 100 crystals, our DFT code's and VASP's mean charges of an element differed by 0.01 e in the median, and by about 0.3 e at most, in perchlorates, where our DFT code's match a calculation with all the electrons."}, "notes": ["A Bader charge is not an oxidation state: in a salt it's usually smaller, and in an alloy it also counts how the atoms share the space.", "Our own script averages the atoms' charges, and gives any maximum of the density on a bond between two like atoms of a non-metal or metalloid to those atoms.", "Electrons between the atoms, as in an electride, count as an atom's unless the density has a maximum there.", "The remaining notes are on the crystal's structure and ground state.", "r²SCAN can give a metal moments that are too large, or that the real one lacks, and can choose the wrong order.", "r²SCAN puts the magnetic metals Cr, Fe and Co too low in energy beside many of their compounds, so this crystal's energy above the hull may be too high."], "structure": {"cell": {"a": 8.064}, "sites": [["Ba", "8c", 0.25, 0.25, 0.25], ["Cr", "4a", 0, 0, 0], ["H", "24e", 0.2199, 0, 0]], "relaxed_in": "r²SCAN", "starting_structure": "a calculated one, made by putting other elements into a structure from the Materials Project or the Crystallography Open Database and relaxing it with the learned potential PET-OMat"}, "values": {"mean_charges_e": {"Ba": 1.39, "Cr": 1.07, "H": -0.64}, "mean_basin_volumes_Å3": {"Ba": 26.8, "Cr": 11.2, "H": 11.0}}, "ground_state": {"method": "r²SCAN", "program": "our DFT code", "energy_above_hull_meV_per_atom": 23, "magnetic_order": "ferromagnetic"}, "run_times": {"this_property": ["Our DFT code, r²SCAN single point with Bader charges (9 atoms, 9×9×9 k-mesh, spin-polarised): 33 s on 4 vCPUs (Intel Xeon)."]}}